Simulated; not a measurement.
{"formula": "Ta3Sb", "space_group": "Pm-3n", "property": "electric field gradients and quadrupole couplings", "method": {"name": "r²SCAN", "program": "dft", "known_error": "In our tests on 74 crystals, 83 quadrupole couplings of various elements lay typically 10% from the measured ones, and within 25% four times in five, though small ones can be far off."}, "notes": ["The gradients are for atoms at rest. Vzz is the tensor's principal value of largest size. A coupling is the size of eQVzz/h, for the isotope's tabulated quadrupole moment Q (Stone, IAEA, INDC(NDS)-0833, 2021).", "Spin–orbit coupling is left out, which can move the gradients at and beside Ta and Sb. In our tests it moved some heavy elements' by next to nothing, and Bi's in Bi₂Se₃ by over half."], "structure": {"cell": {"a": 5.27}, "sites": [["Ta", "6c", 0.25, 0, 0.5], ["Sb", "2a", 0, 0, 0]], "relaxed_in": "r²SCAN", "starting_structure": "a measured one from the Crystallography Open Database"}, "values": {"sites": {"Ta": {"Vzz_1e21_V_per_m2": -10.5, "asymmetry": 0.0, "Vzz_axis": "along ⟨100⟩ (towards a neighbouring Ta)", "isotope": "181Ta", "quadrupole_coupling_size_MHz": 802, "highest_NQR_line_MHz": 172}, "Sb": {"Vzz_1e21_V_per_m2": 0.0}}}, "ground_state": {"method": "r²SCAN", "program": "dft", "energy_above_hull_meV_per_atom": 0, "magnetic_order": "none"}, "notes_on_the_results": {"notes": ["By Löwdin's projections, Ta's d orbitals hold 4.26 electrons, and dxy + dx²−y² − (dxz + dyz)/2 − dz² is −0.08, with z along the axis of Vzz. These counts move charge from anions to cations, so they compare only between sites with like neighbours, and to about 0.03 electron. A positive imbalance makes Vzz more positive, but uneven p orbitals, which aren't counted, often outweigh it."]}, "run_times": {"this_property": ["r²SCAN single point with electric field gradients, 2 runs (8 atoms): 6 s (1,372 k-points) and 10 s (2,916 k-points) on 4 vCPUs (AMD EPYC).", "r²SCAN single point (8 atoms, 686 k-points): 5 s on 4 vCPUs (AMD EPYC).", "Together these used 84 vCPU-seconds."]}}